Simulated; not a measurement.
{"formula": "Bi5Fe2O12", "space_group": "C2/m", "property": "vacancy", "of": {"defect": "Bi vacancy", "site": ["Bi", "4i", 0.3122, 0, 0.1509], "charge": 0}, "method": {"name": "r²SCAN+U (U = 2.5 eV on Fe) supercell, relaxed in a fixed cell", "program": "dft"}, "notes": ["It is in an antiferromagnetic supercell of 152 atoms that repeats every 12.5 Å.", "In the compound the chemical potential of Bi is at most its element's, and wherever it is lower, the vacancy costs less by as much.", "Only the neutral defect was calculated, though in a crystal with a gap a charged one may cost less.", "An element's sites are numbered in the order in which the structure lists them.", "The values leave out spin–orbit coupling.", "The remaining notes are on the crystal's structure and ground state.", "In our tests on oxides, the gap in r²SCAN with a U missed measured ones by 0.5 eV on average, and was about as often too wide as too narrow.", "r²SCAN+U can choose the wrong magnetic order, or give one to a crystal that really has none."], "caution": "Some of these results are doubtful; see the notes after them.", "values": {"formation_energy_with_its_atom_put_in_its_element_eV": 5.13, "element_as": "rhombohedral Bi (space group R-3m)", "change_of_net_moment_muB": 3.0}, "structure": {"cell": {"a": 12.534, "b": 6.088, "c": 7.127, "beta": 107.97}, "sites": [["Bi", "2a", 0, 0, 0], ["Bi", "4i", 0.3167, 0, 0.6625], ["Bi", "4i", 0.3122, 0, 0.1509], ["Fe", "4h", 0, 0.2348, 0.5], ["O", "4i", -0.0008, 0, 0.3053], ["O", "4i", 0.5008, 0, 0.6868], ["O", "8j", 0.1326, 0.2349, 0.0722], ["O", "8j", 0.1665, 0.2698, 0.5896]], "relaxed_in": "r²SCAN+U (U = 2.5 eV on Fe)", "starting_structure": "a calculated one from the Alexandria database"}, "ground_state": {"method": "r²SCAN+U", "program": "dft", "energy_above_hull_meV_per_atom": 56, "magnetic_order": "antiferromagnetic"}, "notes_on_the_results": {"notes": ["Another defect let the crystal relax to a form that is 2 meV per atom lower, so the crystal is unstable at 0 K.", "Of the sites that DFT relaxed, the cheapest is Bi3.", "Relaxing moves the nearest atoms: 7 O by between 0.52 Å inwards and 0.25 Å outwards. That counts only the distance from the site, and the whole move is up to 0.96 Å. The distances that shorten by 0.4 Å or more, to under 3.6 Å, are 1 O–O from 3.17 to 1.30 Å, 1 Bi–O from 3.79 to 3.12 Å and 1 Fe–O from 3.86 to 3.04 Å.", "The crystal's gap in r²SCAN+U is 0.13 eV, and the vacancy leaves no level deep in it, and no free electrons or holes.", "If Bi's charge in the crystal is +3, as was assumed, its vacancy leaves three holes. A U can hold them on single atoms, so relaxations were started with them on chosen atoms, and with none chosen. In the lowest, no single atom with a U takes up much of them. Of the three starts, one ended in that state. The start on 1 Fe at 3.3 Å, 1 Fe at 5.3 Å and 1 Fe at 5.5 Å ended with them on no single atom with a U, 0.10 eV higher. The start with none chosen ended with them on no single atom with a U, 0.13 eV higher. No start put a lone hole on a single anion. Other placements may be lower.", "The vacancy is set against the supercell relaxed without it, which lies 0.10 eV under the undistorted crystal. A learned potential (PET-OMat) gave DFT its first guesses. It also pushed the atoms around this vacancy to look for other minima, and the lowest that it reached in that way led DFT to the form that counts. Such a search can miss a still lower one. Two further starting structures for DFT, on one of the sites, had a new bond between two of the vacancy's anions. Those gave no clearly lower form. Also relaxed: another Bi3 from a pushed guess, 0.04 eV higher (its largest move is O's 1.82 Å and its shortest new contact is O–O at 1.21 Å); Bi2 from a pushed guess, 0.04 eV higher (its largest move is O's 1.23 Å and its shortest new contact is O–O at 1.21 Å); another Bi3 from its first guess, 0.07 eV higher (its largest move is O's 0.27 Å); Bi3 from a starting structure with bonded anions, 0.13 eV higher; Bi3 from its first guess, 0.15 eV higher; Bi3 from a starting structure with bonded anions, 0.21 eV higher; Bi2 from its first guess, 0.48 eV higher. Further sites were relaxed only with that potential, which puts Bi1 and another Bi1 higher, though it can misrank them, but can't rule out another Bi2.", "The remaining notes are on the crystal's structure and ground state.", "In its magnetic order, a distortion shifts atoms by up to 0.06 Å, which is averaged out in the structure that is given.", "The ground state's band edges weren't searched for again with spin–orbit coupling, so its gap with that may be too wide."]}, "run_times": {"this_property": ["Choice of a supercell: 1 s on 16 vCPUs (Intel Xeon).", "The learned potential PET-OMat, relaxations of a supercell with a vacancy (151 atoms, 6 defect positions): 2.6 min on 16 vCPUs (Intel Xeon).", "r²SCAN+U relaxation in a fixed cell, 25 runs (6 k-points, spin-polarised): from 6.4 min (151 atoms, 7 steps) to 27 min (151 atoms, 13 steps) on 16 vCPUs (AMD EPYC), summing to 6.5 h.", "r²SCAN+U single point, 7 runs (spin-polarised): from 54 s (76 atoms, 12 k-points) to 17 min (151 atoms, 3×3×3 k-mesh) on 16 vCPUs (AMD EPYC), summing to 78 min.", "r²SCAN+U single point (151 atoms, 3×3×3 k-mesh, spin-polarised): 9.5 min on 32 vCPUs (AMD EPYC).", "Together these used 131 vCPU-hours.", "Its runs, timed or not, include those on the perfect crystal, but not any shared ones behind its element's energy."]}}